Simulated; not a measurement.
{"formula": "CaScAu2Ga2", "space_group": "P-3m1", "property": "Mössbauer parameters", "of": {"nucleus": "197Au"}, "method": {"name": "r²SCAN", "program": "dft", "known_error": "Those of linear gold(I) were 11 to 38% too small, and those of square-planar gold(III) up to 1.9 mm/s off, most of all where the measured one is near zero."}, "notes": ["Spin–orbit coupling is left out, which can move the gradients at and beside Au. In our tests it moved some heavy elements' by next to nothing, and Bi's in Bi₂Se₃ by over half.", "The line was fitted to shifts from −1.47 to +2.45 mm/s, so one outside that range may be further off."], "structure": {"cell": {"a": 4.47, "c": 6.997}, "sites": [["Ca", "1a", 0, 0, 0], ["Sc", "1b", 0, 0, 0.5], ["Au", "2d", "1/3", "2/3", 0.2937], ["Ga", "2d", "1/3", "2/3", 0.7094]], "relaxed_in": "r²SCAN", "starting_structure": "a calculated one from the Alexandria database"}, "values": {"sites": {"Au": {"isomer_shift_mm_per_s": null, "quadrupole_splitting_mm_per_s": 3.49, "Vzz_1e21_V_per_m2": 32.9, "asymmetry": 0, "Vzz_axis": "along c"}}}, "ground_state": {"method": "r²SCAN", "program": "dft", "energy_above_hull_meV_per_atom": 0, "magnetic_order": "none"}, "notes_on_the_results": {"notes": ["The parameters are for atoms at rest. Velocities are for the γ ray of 77.3 keV. The splitting has the sign of eQVzz, for the ground level's tabulated quadrupole moment Q of +547 mb (Stone, IAEA, INDC(NDS)-0833, 2021).", "At Au the isomer shift comes out as +4.59 mm/s.", "By Löwdin's projections in the DFT code, Au's d orbitals hold 9.55 electrons, and dxy + dx²−y² − (dxz + dyz)/2 − dz² is −0.06, with z along the axis of Vzz. These counts move charge from anions to cations, so they compare only between sites with like neighbours, and to about 0.03 electron. A positive imbalance makes Vzz more positive, but uneven p orbitals, which aren't counted, often outweigh it.", "The isomer shift is against a source in Pt, from the density at the nucleus by a straight line that is fitted to the measured shifts of 12 sites. It misses those by nearly a fifth of their range, so the shift isn't given as a value."]}, "run_times": {"this_property": ["r²SCAN single point with electric field gradients (6 atoms, 3,600 k-points): 1.8 min on 4 vCPUs (Intel Xeon).", "r²SCAN single point with electric field gradients on a coarser k-mesh as a check (6 atoms, 1,764 k-points): 37 s on 4 vCPUs (Intel Xeon).", "r²SCAN single point (6 atoms, 847 k-points): 18 s on 4 vCPUs (AMD EPYC).", "Together these used 11 vCPU-minutes."]}}